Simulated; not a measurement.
{"formula": "CdCo2Se4", "space_group": "Fd-3m", "property": "relaxed structure and formation energy", "method": {"name": "r²SCAN", "program": "dft", "known_error": "On compounds other than oxides and halides in our tests, it missed measured formation enthalpies by 0.06 eV per atom and volumes by 1.6% on average. Its competing phases and elements may have used any of our builds. Put on one zero, their energies agreed within 0.13 meV per atom in nine of ten, but about one magnetic run in fifty ended in another state."}, "notes": ["A learned potential took the relaxation's first steps, and DFT finished it. No distortion of lower symmetry was looked for, except any that an order of spins or orbitals brings, so the crystal may be unstable against one.", "The hull is built from a list of measured and predicted phases of these elements, in the same method. Most of those were relaxed by a learned potential and then loosely by DFT, which in a few left the potential's cell as it was.", "In our tests the cohesive energies of 22 transition metals missed by 0.4 eV per atom on average, and a compound carries its elements' errors in proportion.", "Our list of phases has no other structure of this formula, so none was compared."], "caution": "Some of these results are doubtful; see the notes after them.", "values": {"formation_energy_eV_per_atom": -0.407, "energy_above_hull_meV_per_atom": 52, "cohesive_energy_eV_per_atom": 3.36, "band_gap_eV": 0.46, "gap_is_direct": false, "least_direct_gap_eV": 0.81, "density_g_per_cm3": 6.5, "volume_Å3_per_atom": 19.93, "magnetic_order": "none", "dimensions_of_bonding": 3, "is_polar": false, "nearest_neighbours_Å": {"Co–Se": 2.41, "Cd–Se": 2.59}, "neighbours": {"Cd": "4 Se at 2.59 Å [CdSe₄ tetrahedron]", "Co": "6 Se at 2.41 Å [CoSe₆ octahedron, angles 80 to 100°]", "Se": "3 Co at 2.41 Å and 1 Cd at 2.59 Å"}, "shortest_distances_of_other_pairs_Å": {"Co–Co": 3.67}, "lowest_mixture_of_other_formulas": [{"formula": "Co3Se4", "space_group": "Fd-3m", "share_of_atoms": 0.5, "formation_energy_eV_per_atom": -0.339, "structure_is_from": "the Materials Project"}, {"formula": "CdSe", "space_group": "P6_3mc", "share_of_atoms": 0.286, "formation_energy_eV_per_atom": -0.765, "structure_is_from": "the Materials Project"}, {"formula": "CoSe2", "space_group": "Pnnm", "share_of_atoms": 0.214, "formation_energy_eV_per_atom": -0.335, "structure_is_from": "the Materials Project"}], "energy_above_that_mixture_meV_per_atom": 52}, "structure": {"origin_choice": 2, "cell": {"a": 10.374}, "sites": [["Cd", "8a", 0.125, 0.125, 0.125], ["Co", "16d", 0.5, 0.5, 0.5], ["Se", "32e", 0.269, 0.269, 0.269]], "relaxed_in": "r²SCAN", "before_relaxation": {"source": "a guess, made by putting other elements into a structure that a learned potential had relaxed, and scaling its cell", "space_group": "Fd-3m", "origin_choice": 2, "cell": {"a": 10.417}, "sites": [["Cd", "8a", 0.125, 0.125, 0.125], ["Co", "16d", 0.5, 0.5, 0.5], ["Se", "32e", 0.2716, 0.2716, 0.2716]]}}, "notes_on_the_results": {"notes": ["With a gap as narrow as this crystal's, r²SCAN can put the wrong valley lowest, as it does in Ge.", "Through its 4 Se, Cd shares corners with 12 Co. Through its 6 Se, Co shares edges with 6 Co, and corners with 6 Cd.", "The formation energy is relative to hcp Cd, ferromagnetic fcc Co (lower in r²SCAN than its usual form) and trigonal Se.", "No lower state came from starting with parallel or opposed spins.", "The band gap is indirect, from Γ to a point near k = (0.89, 0, 0). The least direct gap lies at a point near k = (0.7, 0, 0). Here k is in the reciprocal axes of the conventional cell.", "In r²SCAN, a gap as narrow as this crystal's is often half the real one, or less."]}, "run_times": {"relaxation_and_ground_state": ["The learned potential PET-OMat, first guess at the structure, which DFT may not use (14 atoms): 8 s on 4 vCPUs (AMD EPYC).", "r²SCAN single point, 7 runs (14 atoms): from 4 s (4×4×4 k-mesh, light settings) to 10 s (128 k-points, spin-polarised, light settings) on 4 vCPUs (AMD EPYC), summing to 51 s.", "r²SCAN single point, 3 runs (spin-polarised, light settings): from 13 s (28 atoms, 64 k-points) to 54 s (14 atoms, 5×5×5 k-mesh) on 16 vCPUs, summing to 83 s.", "r²SCAN relaxation (14 atoms, 4×4×4 k-mesh, 5 steps): 9 s on 4 vCPUs (AMD EPYC).", "r²SCAN single point with band energies, 3 runs (14 atoms, 5×5×5 k-mesh): from 7 s (bands at 7 k-points) to 9 s (bands at 33 k-points) on 4 vCPUs (AMD EPYC), summing to 24 s.", "Together these used 28 vCPU-minutes."]}}